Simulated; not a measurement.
{"formula": "Sr3Sn2", "space_group": "P4_32_12", "property": "Mössbauer parameters", "of": {"nucleus": "119Sn"}, "method": {"name": "r²SCAN", "program": "dft", "known_error": "In our tests its isomer shifts missed 27 measured ones by 0.12 mm/s on average, and its splittings were typically a quarter off, and too large for tin(II)."}, "notes": ["The parameters are for atoms at rest. Velocities are for the γ ray of 23.87 keV. The splitting has the sign of eQVzz, for the excited level's tabulated quadrupole moment Q of −132 mb (Stone, IAEA, INDC(NDS)-0833, 2021).", "The isomer shift is against CaSnO₃ or SnO₂, from the density at the nucleus by a straight line that is fitted to the measured shifts of 27 sites. How well it ranks similar crystals hasn't been tested.", "Spin–orbit coupling is left out, which can move the gradients at and beside Sn. In our tests it moved some heavy elements' by next to nothing, and Bi's in Bi₂Se₃ by over half."], "values": {"sites": {"Sn": {"isomer_shift_mm_per_s": 1.9, "quadrupole_splitting_mm_per_s": -1.36, "Vzz_1e21_V_per_m2": 16.2, "asymmetry": 0.22, "Vzz_axis": "towards a neighbouring Sn"}}}, "structure": {"cell": {"a": 6.43, "c": 17.091}, "sites": [["Sr", "4a", 0.1727, 0.1727, 0], ["Sr", "8b", 0.0903, 0.3449, 0.3879], ["Sn", "8b", 0.0915, 0.179, 0.7995]], "relaxed_in": "r²SCAN", "starting_structure": "a guess, made by putting other elements into another crystal's structure, and relaxing or resizing it with learned potentials"}, "ground_state": {"method": "r²SCAN", "program": "dft", "energy_above_hull_meV_per_atom": 28, "magnetic_order": "none"}, "notes_on_the_results": {"notes": ["By Löwdin's projections, Sn's valence shell holds 1.33 s and 3.15 p electrons, of which the p orbital along the axis of Vzz holds 0.86 electrons, and the two across it 1.15 each on average. These counts move charge from anions to cations, so they compare only between sites with like neighbours, and to about 0.03 electron. In our tests such counts followed large changes of a gradient, but not always those of about 10%. In a few test crystals an s electron was worth about +3.6 mm/s of shift, and a p electron −0.4.", "The remaining notes are on the crystal's structure and ground state.", "At its size, the gap in r²SCAN is typically 20 to 40% too narrow, by our tests, and can be under half the real one."]}, "run_times": {"this_property": ["r²SCAN single point with electric field gradients (20 atoms, 64 k-points): 89 s on 4 vCPUs (Intel Xeon).", "r²SCAN single point (20 atoms, 64 k-points): 2.2 min on 4 vCPUs (Intel Xeon).", "Together these used 15 vCPU-minutes."]}}